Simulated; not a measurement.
{"formula": "Ca4Bi6O13", "space_group": "Amm2", "property": "piezoelectric response", "method": {"name": "r²SCAN, from the Berry phases and stresses of strained cells, the Born charges and the vibrations at Γ, at 0 K", "program": "dft", "known_error": "In our tests of r²SCAN on three crystals like wurtzite, d₃₃ was 2 to 20% from the measured one, and a soft crystal's coefficients, or those whose electrons' and atoms' parts largely cancel, can be much further off."}, "notes": ["The coefficients are the independent ones of one domain, in Voigt's notation, with x along a and y in the plane of a and b. e is for a held strain, and d for a free crystal. Both change sign in the inverted crystal.", "The values leave out spin–orbit coupling.", "The remaining notes are on the crystal's structure and ground state.", "With spin–orbit coupling a gap in r²SCAN is usually too narrow, so it needn't be nearer the real one than the gap without."], "structure": {"cell": {"a": 7.229, "b": 17.476, "c": 5.935}, "sites": [["Ca", "8f", 0.2469, 0.2147, 0], ["Bi", "4c", 0.2722, 0, 0.0705], ["Bi", "4d", 0, 0.1118, 0.5495], ["Bi", "4e", 0.5, 0.1137, 0.5578], ["O", "2a", 0, 0, 0.1677], ["O", "4d", 0, 0.217, 0.7157], ["O", "4e", 0.5, 0.2203, 0.7059], ["O", "8f", 0.2432, 0.1536, 0.3559], ["O", "8f", 0.267, 0.0895, 0.84]], "relaxed_in": "r²SCAN", "starting_structure": "a calculated one from the Alexandria database"}, "values": {"largest_longitudinal_e_C_per_m2": 0.82, "largest_longitudinal_d_pC_per_N": 11.2, "largest_shear_d_pC_per_N": 20.7, "size_of_hydrostatic_d_pC_per_N": 7.5, "largest_longitudinal_g_mV_m_per_N": 74.2, "largest_thickness_coupling_k2_percent": 4.4, "largest_shear_thickness_coupling_k2_percent": 4.6, "largest_clamped_film_e31f_C_per_m2": 0.8, "largest_harvesting_figure_GPa": 5.1, "e_C_per_m2": {"e15": -0.01, "e24": -0.49, "e31": 0.51, "e32": -0.91, "e33": -0.43}, "d_pC_per_N": {"d15": -0.3, "d24": -14.9, "d31": 8.3, "d32": -12.4, "d33": -3.4}, "elastic_constants_GPa": {"C11": 136, "C12": 36.2, "C13": 51.0, "C22": 88.4, "C23": 33.1, "C33": 131, "C44": 32.7, "C55": 30.0, "C66": 14.3}}, "ground_state": {"method": "r²SCAN", "program": "dft", "energy_above_hull_meV_per_atom": 4, "magnetic_order": "none"}, "notes_on_the_results": {"notes": ["The longitudinal e is largest in size along (x, y, z) = (0.00, 0.75, 0.66), at −0.82 C/m². Of that, +0.05 comes from the electrons with the atoms held, and −0.87 from the atoms' shifts.", "A plate's most nearly longitudinal thickness vibration has a coupling k² of up to 4.4%, with the plate's normal along (x, y, z) = (0.00, 0.80, 0.61). Along it, the static permittivity with the cell held is 15.9, and the stiffness against stretching is 99 GPa. A shear thickness vibration's k² is up to 4.6%, with the normal along b. Its motion is along (x, y, z) = (0.00, 0.00, 1.00), with an e of 0.49 C/m² in size and a stiffness at zero field of 32.7 GPa. The static permittivity along that normal is 17.1.", "In a film that its substrate holds in the plane, the transverse coefficient e₃₁,f, which is the charge on its faces for a stretch in the plane, is up to 0.80 C/m² in size, with the film's normal along c. With that normal, e₃₁,f is −0.80 C/m² for a stretch along (x, y, z) = (0.00, 1.00, 0.00), against +0.68 for one across that. Of the −0.80, +0.06 comes from the electrons with the atoms held, and −0.86 from the atoms' shifts. The harvesting figure e₃₁,f²/ε is up to 5.1 GPa, with the normal along c, where the film's relative permittivity is 14.0.", "In size, the largest longitudinal d is 11.2 pC/N, along (x, y, z) = (0.00, 0.79, 0.62). The largest voltage coefficient g of a plate with electrodes on its faces, which is d over the free crystal's permittivity, both along its normal, is 74.2 mV m/N, along (x, y, z) = (0.00, 0.77, 0.64). The largest shear coefficient of any cut is 20.7 pC/N in size, with the field along c, and the shear in the plane normal to the field. The hydrostatic coefficient, which is the polarisation that an equal pressure on all sides gives, is 7.5 pC/N in size. For a field along the polar axis, in whichever sense gives the larger result, the least of the three principal strain coefficients is −8.3 pC/N.", "The remaining notes are on the crystal's structure and ground state.", "Without spin–orbit coupling, a wide gap in r²SCAN of an oxide of Bi is typically within about 10% of the measured edge of absorption."]}, "run_times": {"this_property": ["r²SCAN DFPT Γ-point phonons, permittivity and Born charges with their ground state (23 atoms, 48 k-points, 162-point k-mesh for the density and further k-points of its own for the field's response): 2.6 min on 16 vCPUs (AMD EPYC).", "r²SCAN single point with Berry-phase polarisation (23 atoms, 100 k-points): 41 s on 4 vCPUs (Intel Xeon).", "r²SCAN single point with Berry-phase polarisation, 6 runs (23 atoms, 100 k-points): 11 to 34 s each on 16 vCPUs, summing to 2.0 min.", "Together these used 77 vCPU-minutes."]}}